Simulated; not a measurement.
{"formula": "TbAgCr2O8", "space_group": "I-4m2", "property": "refractive index and optical absorption", "method": {"name": "r²SCAN by independent particles, moved to HSE06's gap, without excitons, local fields, phonons or spin–orbit coupling", "program": "our DFT code", "known_error": "We have no test with 4f electrons held in the core, and in our tests on 54 other crystals with direct gaps over 1.2 eV, it missed the refractive index measured below the gap by 3% on average."}, "notes": ["The 4f electrons of Tb are held in the core, so every transition from or to them is missing, and the real crystal can absorb light below these onsets.", "The chromate ion also absorbs light below this gap, by an excitation within the ion, so the gap is no edge of absorption. The onsets and the Abbe number are then too high, and the index too low.", "The onsets share the error of HSE06's gap. We have no test on chromates, and in our tests on 35 oxides of other early transition metals with wide gaps, HSE06 lay 1.0 eV above the measured edge of absorption on average.", "The remaining notes are on the crystal's structure and ground state.", "Tb is calculated as trivalent, with its 4f electrons held in the core, so their moment and levels are left out. Its PAW file is pslibrary's, regenerated with an added f projector that was set by agreement with VASP.", "Tb's filled 4f level can really lie above the anions' bands, and narrow the gap greatly.", "The gap in r²SCAN is typically 20 to 30% too narrow, by our tests."], "values": {"refractive_index_at_long_wavelengths": 2.28, "electronic_permittivity": 5.22, "refractive_index_at_589_nm": 2.45, "refractive_index_at_589_nm_by_polarisation": {"across c": 2.41, "along c": 2.53}, "birefringence_at_long_wavelengths": 0.104, "birefringence_at_589_nm": 0.119, "abbe_number": null, "onset_of_direct_absorption_at_1_per_μm_eV": 2.81, "onset_above_band_gap_eV": 0.44, "onset_of_direct_absorption_at_10_per_μm_eV": 3.13, "direct_absorption_at_589_nm_per_μm": 0, "efficiency_of_an_ideal_solar_cell_0.5_μm_thick_by_direct_absorption_percent": 6.7}, "structure": {"cell": {"a": 7.156, "c": 6.289}, "sites": [["Ag", "2a", 0, 0, 0], ["Tb", "2c", 0, 0.5, 0.25], ["Cr", "2b", 0, 0, 0.5], ["Cr", "2d", 0, 0.5, 0.75], ["O", "8i", 0.1879, 0, 0.6497], ["O", "8i", 0.3222, 0, 0.083]], "relaxed_in": "r²SCAN", "starting_structure": "a calculated one from the Alexandria database"}, "ground_state": {"method": "r²SCAN", "program": "our DFT code", "energy_above_hull_meV_per_atom": 0, "magnetic_order_without_4f_moments": "none"}, "repeats": [{"of": "an absorption spectrum", "report": ["Where the record gives no value, any figure that this repeat has for it isn't a value either.", "Optical spectrum by independent particles, in VASP with r²SCAN, on the structure that r²SCAN relaxed in our DFT code, without excitons, local fields, phonons or spin–orbit coupling. It takes from our DFT code what the highest bands add to ε₁. VASP's own direct gap at our DFT code's k-point is 1.31 eV, against 1.30 in our DFT code. VASP's spectrum is moved to the first run's gaps in HSE06, which weren't repeated here.", "It gives: Kane energy of the transition across the least direct gap, 0.00 eV; photon energy at which absorption reaches 1 per μm, 2.81 eV; height of the onset of absorption above the band gap, 0.43 eV; absorption coefficient at 589 nm, 0.00 per μm; spread of the onset of absorption between polarisations, 0.10 eV; refractive index at 589 nm, 2.46; birefringence at 589 nm, 0.120; electronic permittivity by independent particles, 5.24; long-wave birefringence by independent particles, 0.104; limiting solar efficiency of a film 500 nm thick, 6.8%.", "The f projector that our DFT code uses for Tb was set by agreement with VASP, so the two codes aren't wholly independent here."]}], "notes_on_the_results": {"notes": ["Every transition is moved up by 1.07 eV, which makes the least direct gap 2.38 eV, as in HSE06. That is also its band gap.", "The transition across r²SCAN's least direct gap, at Γ, is forbidden or nearly so: its Kane energy 2|p|²/m is under 0.01 eV. The first transition at that point whose mean Kane energy is 1 eV or more lies 2.91 eV higher.", "Direct absorption that is under 1 per μm, but can still matter in a thick piece, begins at the least direct gap of 2.38 eV.", "Some polarisation reaches 1 per μm at 2.77 eV, and at 2.88 eV all of them do, a spread of 0.11 eV. By axis, it is first reached at 2.77 eV across c and 2.88 eV along c.", "Up to 9 eV, the mean ε₂, smoothed by 0.1 eV, has peaks of 5.2 at 3.4 eV, 7.1 at 4.7 eV, 6.9 at 5.3 eV and 5.4 at 7.9 eV.", "The mean index rises by 0.1852 from 656 to 486 nm, for an Abbe number of 7.8, which doesn't count, since the crystal absorbs at or near those wavelengths.", "Sunlight (AM1.5G) offers 7.8 mA/cm² above the band gap of 2.38 eV, of which a film 500 nm thick on a mirror, with no reflection at its front, absorbs 3.6. With only the radiative loss of a perfect absorber with that gap, a film's efficiency would be 6.7%."]}, "run_times": {"this_property": ["Our DFT code, HSE06 single point with band energies (12 atoms, 5×5×5 k-mesh, bands at 4 k-points): 1.8 min on 16 vCPUs (Intel Xeon).", "Our DFT code, r²SCAN single point with independent-particle optics (12 atoms, 5×5×5 k-mesh, 104 bands, k·p interpolation between the k-points): 76 s on 4 vCPUs (Intel Xeon).", "Our DFT code, r²SCAN single point with independent-particle optics (12 atoms, 5×5×5 k-mesh, 1 k-point for the optics, 31 empty bands): 30 s on 4 vCPUs (Intel Xeon).", "Together these used 36 vCPU-minutes."]}}